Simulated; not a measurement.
{"formula": "Ba3CdTa2O9", "space_group": "P-3m1", "property": "elastic stiffness", "method": {"name": "r²SCAN, from the stresses under strains of about 1% with the atoms relaxed, at 0 K", "program": "dft", "known_error": "In our tests of r²SCAN on semiconductors and insulators without moments, the bulk modulus was typically 6% from the measured one (167 crystals), and the shear modulus 4%, mostly too high (57)."}, "notes": ["The constants are the independent ones, in Voigt's notation, with x along a and y in the plane of a and b.", "The first three moduli are a polycrystal's, as Hill's means of Reuss's and Voigt's bounds, and they give the sound speeds and the Debye temperature. The hydrostatic bulk modulus is a single crystal's, in the limit of zero pressure. The minimum conductivity is Cahill's estimate of what vibrations alone would carry in the same solid fully disordered, at high temperature, and isn't the crystal's.", "An elastically stable crystal can still have unstable vibrations.", "The values leave out spin–orbit coupling.", "The remaining notes are on the crystal's structure and ground state.", "In a wide-gap oxide of Ti, V, Nb, Ta, Mo or W, the gap in r²SCAN is typically 0 to 15% below the measured edge of absorption, by our tests.", "With spin–orbit coupling a gap in r²SCAN is usually too narrow, so it needn't be nearer the real one than the gap without."], "structure": {"cell": {"a": 5.885, "c": 7.273}, "sites": [["Ba", "1a", 0, 0, 0], ["Ba", "2d", "1/3", "2/3", 0.3369], ["Cd", "1b", 0, 0, 0.5], ["Ta", "2d", "1/3", "2/3", 0.832], ["O", "3e", 0.5, 0, 0], ["O", "6i", 0.1767, 0.8233, 0.6864]], "relaxed_in": "r²SCAN", "starting_structure": "a calculated one from the Materials Project"}, "values": {"bulk_modulus_GPa": 146, "shear_modulus_GPa": 73.8, "young_modulus_GPa": 190, "poisson_ratio": 0.28, "elastically_stable": true, "elastic_constants_GPa": {"C11": 249, "C12": 94.9, "C13": 96.0, "C33": 244, "C44": 70.1, "C14": -0.7}, "density_g_per_cm3": 7.84, "hydrostatic_bulk_modulus_GPa": 146, "bulk_modulus_bounds_GPa": [146, 146], "shear_modulus_bounds_GPa": [73.7, 73.9], "universal_anisotropy_index": 0.01, "bulk_over_shear_modulus": 1.98, "young_moduli_along_x_y_z_GPa": [196, 196, 191], "linear_compressibilities_along_x_y_z_per_TPa": [2.26, 2.26, 2.32], "longitudinal_sound_speed_km_per_s": 5.59, "transverse_sound_speed_km_per_s": 3.07, "mean_sound_speed_km_per_s": 3.42, "debye_temperature_K": 417, "minimum_lattice_thermal_conductivity_W_per_m_K": 1.1}, "ground_state": {"method": "r²SCAN", "program": "dft", "energy_above_hull_meV_per_atom": 0, "magnetic_order": "none"}, "run_times": {"this_property": ["r²SCAN relaxation in a fixed cell for the elastic constants, 5 runs (15 atoms, 100 k-points): from 15 s (1 step) to 47 s (5 steps) on 4 vCPUs, summing to 2.6 min."]}}